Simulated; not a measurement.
{"formula": "NiCo3(PO4)4", "space_group": "Pm", "property": "band gap", "method": {"name": "HSE06, without phonons or spin–orbit coupling", "program": "dft", "known_error": "In our tests on 44 magnetic insulators of 3d metals, HSE06 missed the measured gap, mostly an edge of absorption, by 0.7 eV on average, and was usually too wide."}, "notes": ["Whether the gap is direct is judged in the zone of the magnetic cell, which is twice as large as the crystal's primitive cell and folds its bands.", "HSE06 can hold up moments and open a false gap in a compound that is really a metal, as many with one d electron or a mixed valence are.", "The remaining notes are on the crystal's structure and ground state.", "r²SCAN+U can choose the wrong magnetic order, or give one to a crystal that really has none."], "values": {"band_gap_eV": 1.69, "gap_type": "direct", "least_direct_gap_eV": 1.69, "sizes_of_the_largest_moments_within_atomic_spheres_μB": {"Co": 3.07, "Ni": 1.04, "O": 0.15}}, "structure": {"cell": {"a": 4.763, "b": 5.758, "c": 9.566, "beta": 89.92}, "sites": [["Ni", "1a", 0.018, 0, 0.0015], ["Co", "1a", 0.3899, 0, 0.5092], ["Co", "1b", 0.5039, 0.5, 0.0496], ["Co", "1b", 0.8878, 0.5, 0.5473], ["P", "1a", 0.5614, 0, 0.1821], ["P", "1a", 0.8268, 0, 0.6899], ["P", "1b", 0.0563, 0.5, 0.8684], ["P", "1b", 0.3253, 0.5, 0.3691], ["O", "1a", 0.1415, 0, 0.6601], ["O", "1a", 0.2413, 0, 0.161], ["O", "1a", 0.5954, 0, 0.3418], ["O", "1a", 0.7753, 0, 0.8473], ["O", "1b", 0.1037, 0.5, 0.7106], ["O", "1b", 0.2837, 0.5, 0.2111], ["O", "1b", 0.64, 0.5, 0.3986], ["O", "1b", 0.7421, 0.5, 0.8961], ["O", "2c", 0.1734, 0.291, 0.4388], ["O", "2c", 0.2096, 0.2905, 0.9381], ["O", "2c", 0.7134, 0.2094, 0.1147], ["O", "2c", 0.6743, 0.2083, 0.6187]], "relaxed_in": "r²SCAN+U (U = 2.4 eV on Ni and 2.3 eV on Co)", "starting_structure": "a calculated one from the Alexandria database"}, "ground_state": {"method": "r²SCAN+U", "program": "dft", "energy_above_hull_meV_per_atom": 82, "band_gap_eV": 0.51, "magnetic_order": "antiferromagnetic", "kind_of_order_is_decided_in_this_method": false}, "run_times": {"this_property": ["HSE06 single point with band energies (48 atoms, 18 k-points, bands at 8 k-points, spin-polarised): 2.5 min on 32 vCPUs (AMD EPYC)."]}}